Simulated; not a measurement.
{"material": "amorphous SiO₂/largely crystalline HfO₂ with an oxide layer of 50% Nb and 50% Zr", "family": "dipole layers between amorphous silica and largely crystalline hafnia", "design": {"dopant": "Nb", "codopant": "Zr", "share": 50}, "added_cations_1e14_per_cm2": {"Nb": 3.63, "Zr": 3.63}, "method": "Learned potentials made this structure. NEP89 quenched the two films, and PET-MAD relaxed them, and then, with every mass set to 25 u, melted the middle of the stack at 5000 K, held it at 3200 K for 4.5 ps, cooled it to 1400 K in 9 ps and then to 100 K, and relaxed it. r²SCAN at 500 eV (PAW, Γ point, dipole correction) then relaxed it for up to 12 steps, towards 0.12 eV/Å. Atoms tagged 0 stayed where the potentials put them, and those tagged 2 moved as one body. The undoped stacks' and crystalline oxides' values were calculated beforehand in the DFT code, with the same PAW files. A threshold shift is the vacuum step of a blank, which is the same stack with a layer of HfO₂, less this stack's.", "check_against_measurements": "This method missed its check: for six elements, differences between mean shifts were 0.32 V off, where 0.25 was allowed and predicting no change gives 0.44. That supports a large change's direction, and not its size. The other quantities are unchecked. No measured shift was compared for Nb. No measured shift was compared for Zr.", "limits": "There is no silicon channel, gate metal or fixed charge, and the layer was put at the interface by hand. The potentials have no explicit long-range electrostatics. PET-MAD's energies favour large dipoles more than r²SCAN's do, so it probably exaggerates differences between layers. The slab's free faces can set its gap. The melt's height is fixed by an assumed volume for each oxide, which the added thickness mostly repeats.", "note": "This is one small glass. Its step scatters from glass to glass by 0.6 to 1.2 V, depending on the layer, so only the mean of many is a prediction. A state's shares are as the DFT code divides it among the atoms, and another division would give other shares.", "zero_of_the_shifts": "The blank only adds HfO₂ to HfO₂, which should shift nothing, yet its vacuum step lies 0.26 ± 0.05 V from that of the stack with no layer, for an unknown cause. So the zero of these shifts is unsure by about that much, and those from the blank were mostly more negative than the measured ones. This layer's mean shift is negative from the blank and positive from the stack with no layer, so the calculation doesn't show which way it moves a threshold.", "threshold_shift_of_all_cells_V": {"mean": -0.132, "standard_error": 0.067, "cells": 126, "mean_from_the_stack_with_no_layer": 0.133}, "r2SCAN": {"vacuum_step_hafnia_less_silica_eV": -1.619, "slab_gap_eV": 3.12, "highest_filled_state_shares": {"Si": 0.0, "O": 0.96, "Hf": 0.03, "Nb": 0.0, "Zr": 0.0}, "lowest_empty_state_shares": {"Si": 0.01, "O": 0.32, "Hf": 0.02, "Nb": 0.59, "Zr": 0.06}, "threshold_shift_V": -0.008, "largest_force_left_eV_per_angstrom": 0.429, "dopants": {"Nb": {"effective_coordination_number": 4.52, "oxygen_bond_angstrom": 1.908, "share_of_its_oxygens_on_Si": 0.47, "share_of_its_oxygens_on_Hf": 0.53}, "Zr": {"effective_coordination_number": 5.38, "oxygen_bond_angstrom": 2.097, "share_of_its_oxygens_on_Si": 0.29, "share_of_its_oxygens_on_Hf": 0.67}}, "Si_O_Si_bridges": 39, "oxygens_on_one_Si": 18, "O_O_bonds": 0}, "structure_from_the_learned_potentials": {"cell_angstrom": [10.5, 10.5, 29.0], "elements": "Si Si O O Si O O Si O Si Si Si O O O O Si Si O O O O Si O O O O O Si O Si O O O O O Si O Si O Si O O O O O O O O O Si O Si Si Si Si O Si O O O O O Si Si O O O O O O Si O O O O O O Hf O O O O O Hf O O Hf O Hf O O Hf O O O Hf Hf O Hf Hf O O Hf O O O O Hf Hf O Hf Hf Hf O O O O Hf O O O O O O O Hf O Hf Hf O O Hf O O O O Hf Hf Hf O Hf O O O Nb O Zr O O Zr O Nb O O Nb O Nb O Zr O O O O O O O O O Zr", "tags": "10011110111001011101001010100101101010011100011111101000111000010011101011221221211222222111112112122221121222212121111222111111212221212121112211111111111111111111111111", "positions_angstrom": [[5.844, 1.34, 17.743], [10.06, 7.42, 6.168], [2.42, 7.739, 7.307], [3.838, 8.136, 9.644], [7.885, 7.465, 13.797], [0.675, 3.537, 9.291], [6.305, 4.469, 10.425], [6.4, 3.985, 6.715], [5.509, 10.081, 10.348], [1.551, 1.544, 11.855], [6.763, 2.126, 11.931], [7.18, 6.887, 5.862], [9.618, 8.591, 7.22], [0.144, 4.785, 11.658], [2.889, 2.609, 8.231], [0.722, 9.55, 9.95], [10.303, 3.56, 10.652], [7.631, 4.562, 9.51], [6.654, 5.325, 5.772], [8.998, 8.221, 10.598], [2.307, 5.9, 5.511], [6.117, 7.909, 5.131], [4.915, 4.052, 11.195], [0.992, 3.598, 6.705], [3.911, 4.2, 9.941], [8.722, 7.001, 5.302], [0.585, 7.753, 12.062], [6.251, 1.048, 8.279], [8.091, 9.01, 7.585], [1.82, 5.906, 14.166], [3.432, 8.661, 8.157], [2.232, 1.1, 10.426], [2.269, 3.66, 15.642], [0.709, 1.144, 8.152], [5.204, 2.472, 11.612], [4.889, 4.062, 7.284], [7.827, 7.165, 10.868], [2.571, 5.163, 7.985], [4.986, 8.916, 5.756], [7.534, 8.961, 13.337], [1.608, 0.203, 9.182], [8.93, 6.51, 17.478], [0.806, 8.001, 5.264], [0.138, 6.085, 6.929], [6.625, 2.439, 6.134], [2.975, 8.535, 14.737], [7.366, 1.404, 10.589], [6.268, 7.643, 10.832], [8.769, 3.614, 10.144], [8.103, 6.09, 9.715], [4.97, 8.605, 10.717], [2.778, 10.134, 8.15], [10.348, 8.88, 11.176], [1.266, 2.675, 8.04], [3.678, 4.028, 8.351], [6.469, 0.862, 6.654], [2.043, 2.583, 13.015], [4.588, 1.447, 14.97], [4.711, 2.999, 14.605], [7.447, 4.266, 7.914], [7.717, 10.283, 6.598], [4.834, 8.659, 7.363], [3.55, 8.438, 5.07], [6.751, 0.289, 9.592], [1.484, 5.181, 6.759], [7.299, 7.582, 7.348], [0.084, 2.122, 11.414], [7.766, 9.644, 9.043], [4.167, 6.163, 15.828], [5.354, 0.035, 5.729], [10.091, 1.144, 14.293], [2.321, 7.546, 5.692], [9.031, 9.446, 18.319], [8.115, 6.594, 12.404], [3.717, 4.251, 23.879], [6.162, 7.746, 23.927], [8.62, 10.076, 15.605], [6.482, 5.994, 22.115], [7.599, 0.746, 22.395], [5.164, 4.122, 20.463], [3.761, 5.991, 21.918], [9.358, 7.53, 14.529], [2.135, 2.823, 18.293], [9.016, 9.493, 21.918], [7.599, 4.245, 22.401], [8.97, 7.746, 23.875], [3.716, 0.747, 23.87], [2.35, 7.743, 22.396], [6.157, 0.741, 23.92], [1.36, 1.99, 14.898], [4.992, 2.562, 18.279], [5.345, 0.006, 18.611], [10.043, 9.217, 20.031], [7.952, 7.845, 20.232], [8.963, 0.748, 23.871], [4.145, 8.74, 12.124], [6.098, 6.407, 16.664], [10.264, 5.994, 23.504], [10.493, 7.273, 19.834], [2.35, 4.245, 22.401], [5.015, 9.492, 23.498], [6.481, 2.496, 22.112], [1.236, 9.494, 22.117], [8.611, 2.195, 19.765], [4.892, 0.357, 13.74], [6.161, 4.241, 23.93], [0.027, 4.875, 19.023], [9.009, 2.499, 21.918], [5.013, 5.992, 23.506], [2.347, 0.746, 22.399], [3.76, 2.502, 21.92], [1.724, 6.05, 19.497], [7.602, 7.743, 22.4], [3.746, 2.938, 19.782], [1.231, 5.993, 22.109], [1.357, 9.618, 19.095], [8.075, 4.138, 20.171], [3.679, 5.859, 18.827], [1.123, 1.085, 18.674], [8.968, 4.251, 23.876], [3.763, 9.491, 21.914], [1.23, 2.494, 22.109], [3.278, 8.443, 17.609], [2.561, 7.741, 20.352], [2.314, 4.306, 20.374], [6.598, 5.959, 18.636], [9.18, 8.237, 16.58], [10.246, 0.859, 20.13], [10.262, 9.493, 23.505], [5.138, 6.011, 20.027], [0.912, 7.742, 23.926], [0.906, 0.746, 23.928], [5.012, 2.494, 23.505], [3.044, 0.88, 15.163], [0.91, 4.242, 23.926], [9.219, 4.904, 14.262], [3.719, 7.745, 23.869], [6.887, 9.182, 19.024], [10.261, 2.494, 23.503], [8.79, 5.974, 19.423], [1.645, 5.954, 17.348], [9.204, 1.428, 16.451], [6.486, 9.492, 22.107], [9.009, 5.996, 21.918], [1.827, 0.123, 12.738], [8.665, 0.009, 13.628], [5.249, 8.212, 19.8], [0.835, 4.02, 17.306], [6.805, 6.877, 14.797], [10.334, 3.108, 15.862], [3.507, 9.36, 19.567], [0.701, 0.802, 16.708], [3.368, 9.788, 13.476], [5.533, 1.01, 16.192], [7.256, 1.035, 13.041], [7.663, 4.007, 14.508], [7.296, 3.485, 12.685], [2.412, 7.486, 16.35], [6.907, 8.292, 17.225], [0.136, 6.1, 13.156], [9.765, 10.05, 12.175], [7.924, 2.361, 15.202], [7.573, 0.55, 20.286], [7.494, 1.548, 17.88], [2.899, 0.912, 20.026], [0.716, 8.236, 16.407], [9.911, 2.416, 18.218], [6.69, 4.646, 15.994], [4.383, 4.846, 12.508], [3.537, 4.726, 14.404]]}, "structure_after_r2SCAN": {"cell_angstrom": [10.5, 10.5, 29.0], "elements": "Si Si O O Si O O Si O Si Si Si O O O O Si Si O O O O Si O O O O O Si O Si O O O O O Si O Si O Si O O O O O O O O O Si O Si Si Si Si O Si O O O O O Si Si O O O O O O Si O O O O O O Hf O O O O O Hf O O Hf O Hf O O Hf O O O Hf Hf O Hf Hf O O Hf O O O O Hf Hf O Hf Hf Hf O O O O Hf O O O O O O O Hf O Hf Hf O O Hf O O O O Hf Hf Hf O Hf O O O Nb O Zr O O Zr O Nb O O Nb O Nb O Zr O O O O O O O O O Zr", "tags": "10011110111001011101001010100101101010011100011111101000111000010011101011221221211222222111112112122221121222212121111222111111212221212121112211111111111111111111111111", "positions_angstrom": [[6.186, 0.903, 17.4], [10.06, 7.42, 6.168], [2.42, 7.739, 7.307], [3.868, 8.061, 9.595], [7.868, 7.157, 13.671], [0.702, 3.531, 9.295], [6.397, 4.472, 10.409], [6.4, 3.985, 6.715], [5.524, 10.018, 10.295], [1.686, 1.543, 11.784], [6.876, 2.01, 11.947], [7.18, 6.887, 5.862], [9.618, 8.591, 7.22], [0.19, 4.694, 11.652], [2.889, 2.609, 8.231], [0.812, 9.51, 9.946], [10.334, 3.483, 10.652], [7.71, 4.49, 9.488], [6.654, 5.325, 5.772], [9.148, 8.091, 10.406], [2.307, 5.9, 5.511], [6.117, 7.909, 5.131], [5.035, 3.947, 11.117], [0.992, 3.598, 6.705], [3.983, 4.148, 9.918], [8.722, 7.001, 5.302], [0.694, 7.624, 12.004], [6.251, 1.048, 8.279], [8.091, 9.01, 7.585], [1.918, 5.726, 14.194], [3.432, 8.661, 8.157], [2.332, 1.065, 10.372], [2.537, 3.236, 15.515], [0.709, 1.144, 8.152], [5.339, 2.376, 11.516], [4.889, 4.062, 7.284], [7.945, 7.08, 10.709], [2.571, 5.163, 7.985], [4.986, 8.916, 5.756], [7.435, 8.685, 13.418], [1.621, 0.194, 9.16], [9.482, 6.103, 17.321], [0.806, 8.001, 5.264], [0.138, 6.085, 6.929], [6.625, 2.439, 6.134], [3.168, 8.378, 14.544], [7.47, 1.288, 10.598], [6.39, 7.578, 10.643], [8.804, 3.498, 10.131], [8.259, 5.989, 9.589], [5.06, 8.505, 10.612], [2.778, 10.134, 8.15], [10.445, 8.732, 11.104], [1.266, 2.675, 8.04], [3.678, 4.028, 8.351], [6.469, 0.862, 6.654], [2.275, 2.585, 12.887], [4.882, 1.202, 14.722], [5.012, 2.768, 14.426], [7.447, 4.266, 7.914], [7.717, 10.283, 6.598], [4.834, 8.659, 7.363], [3.55, 8.438, 5.07], [6.767, 0.258, 9.577], [1.484, 5.181, 6.759], [7.299, 7.582, 7.348], [0.184, 2.056, 11.402], [7.8, 9.628, 9.044], [4.283, 5.84, 15.461], [5.354, 0.035, 5.729], [10.136, 0.897, 14.15], [2.321, 7.546, 5.692], [9.393, 9.024, 18.085], [8.203, 6.469, 12.215], [4.234, 3.796, 23.596], [6.68, 7.29, 23.644], [8.792, 9.828, 15.517], [7.0, 5.539, 21.832], [8.116, 0.291, 22.112], [5.63, 3.612, 20.071], [4.279, 5.535, 21.636], [9.376, 7.338, 14.347], [2.451, 2.395, 18.127], [9.533, 9.038, 21.635], [8.117, 3.79, 22.118], [9.487, 7.291, 23.593], [4.233, 0.291, 23.587], [2.868, 7.288, 22.114], [6.675, 0.286, 23.637], [1.537, 1.622, 14.704], [5.231, 2.065, 17.89], [5.748, -0.459, 18.25], [10.461, 8.778, 19.755], [8.483, 7.473, 19.995], [9.481, 0.293, 23.588], [4.232, 8.552, 12.017], [6.061, 5.984, 16.779], [10.781, 5.538, 23.221], [11.0, 6.859, 19.642], [2.868, 3.79, 22.118], [5.533, 9.036, 23.216], [6.998, 2.041, 21.83], [1.753, 9.039, 21.834], [9.013, 1.76, 19.499], [5.035, 0.199, 13.401], [6.679, 3.786, 23.648], [0.487, 4.443, 18.91], [9.527, 2.044, 21.636], [5.53, 5.537, 23.224], [2.865, 0.29, 22.116], [4.278, 2.046, 21.637], [2.125, 5.679, 19.177], [8.12, 7.288, 22.118], [4.148, 2.437, 19.477], [1.749, 5.538, 21.827], [1.771, 9.166, 18.784], [8.528, 3.68, 19.95], [4.553, 5.544, 18.153], [1.496, 0.629, 18.356], [9.485, 3.796, 23.594], [4.281, 9.036, 21.631], [1.748, 2.039, 21.826], [3.631, 7.987, 17.279], [3.129, 7.228, 20.04], [2.967, 4.035, 20.033], [7.162, 5.624, 18.638], [9.41, 7.821, 16.407], [10.657, 0.417, 19.824], [10.78, 9.038, 23.223], [5.568, 5.518, 19.805], [1.43, 7.286, 23.644], [1.424, 0.29, 23.645], [5.53, 2.039, 23.223], [3.342, 0.64, 14.987], [1.428, 3.786, 23.644], [9.32, 4.769, 14.219], [4.237, 7.289, 23.586], [7.304, 8.764, 18.807], [10.779, 2.039, 23.221], [9.224, 5.553, 19.241], [2.049, 5.545, 17.157], [9.395, 1.238, 16.186], [7.004, 9.037, 21.824], [9.527, 5.541, 21.635], [1.882, 0.152, 12.741], [8.674, -0.276, 13.587], [5.695, 7.8, 19.54], [1.164, 3.624, 17.108], [6.971, 6.169, 14.561], [10.616, 2.851, 15.613], [3.946, 8.9, 19.191], [0.99, 0.483, 16.402], [3.475, 9.661, 13.316], [5.91, 0.624, 15.827], [7.352, 0.892, 13.055], [7.682, 4.029, 14.495], [7.412, 3.362, 12.677], [2.666, 7.082, 15.978], [7.268, 7.768, 17.004], [0.234, 5.979, 13.152], [9.749, 9.809, 12.124], [8.121, 2.386, 15.177], [8.002, 0.076, 20.006], [7.796, 1.182, 17.656], [3.333, 0.428, 19.736], [0.952, 7.779, 16.105], [10.255, 2.05, 17.956], [6.771, 4.322, 16.204], [4.51, 4.73, 12.417], [3.626, 4.367, 14.192]]}, "run_times": ["melt and quench of 2 cells with the learned potential PET-MAD, 64 runs (170 atoms): 2,002 to 7,638 s each on 4 vCPUs (AMD EPYC, Intel Xeon).", "r²SCAN relaxation, 128 runs (170 atoms): 120 to 1,322 s each on 16 vCPUs (AMD EPYC, Intel Xeon).", "HSE06 single point, 4 runs (170 atoms): 693 to 792 s each on 16 vCPUs (AMD EPYC)."]}